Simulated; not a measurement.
{"formula": "DyCu(TeO3)2Cl", "space_group": "P2_1/c", "property": "relaxed structure and formation energy", "method": {"name": "r²SCAN", "program": "our DFT code", "known_error": "On compounds of trivalent lanthanides with 4f in the core in our tests, it missed measured volumes by 1.5% and five formation enthalpies by 0.1 eV per atom on average. Its competing phases and elements may have used any of our builds. Put on one zero, their energies agreed within 0.13 meV per atom in nine of ten, but about one magnetic run in fifty ended in another state."}, "notes": ["A learned potential took the relaxation's first steps, and DFT finished it. No distortion of lower symmetry was looked for, except any that an order of spins or orbitals brings, so the crystal may be unstable against one.", "The hull is built from a list of measured and predicted phases of these elements, in the same method. Most of those were relaxed by a learned potential and then loosely by DFT, which in a few left the potential's cell as it was.", "A label such as Te1 counts that element's sites, in the structure's order.", "Our list of phases has no other structure of this formula, so none was compared.", "Dy is calculated as trivalent, with its 4f electrons held in the core, so their moment and levels are left out. Its PAW file is pslibrary's, regenerated with an added f projector that was set by agreement with VASP.", "Its gap is called direct or indirect in the zone of the magnetic cell, which is twice as large as the crystal's primitive cell and folds its bands.", "It has no run with spin–orbit coupling, since our DFT code can't add it with our PAW files that hold 4f electrons in the core, and we run VASP with it for magnetic cells of at most 48 atoms, where this one has 88.", "The calculation leaves out spin–orbit coupling, which may narrow its gap.", "r²SCAN can choose the wrong magnetic order, or give one to a crystal that really has none."], "caution": "Some of these results are doubtful; see the notes after them.", "values": {"formation_energy_eV_per_atom": -1.74, "energy_above_hull_meV_per_atom": 0, "band_gap_eV": 1.92, "gap_is_direct": true, "least_direct_gap_eV": 1.92, "density_g_per_cm3": 5.61, "volume_Å3_per_atom": 16.48, "magnetic_order_without_4f_moments": "antiferromagnetic", "kind_of_order_is_decided_in_this_method": true, "net_moment_without_4f_moments_μB_per_formula_unit": 0.0, "dimensions_of_bonding": 3, "is_polar": false, "nearest_neighbours_Å": {"Te–O": 1.87, "Cu–O": 1.91, "Dy–O": 2.31, "Cu–Cl": 2.74}, "neighbours": {"Dy": "8 O at 2.31 to 2.52 Å", "Cu": "4 O (2 at 1.91, 1 at 1.98 and 1 at 1.99 Å) and 1 Cl at 2.74 Å [distorted CuO₄Cl square pyramid]", "Te1": "3 O (2 at 1.89 and 1 at 1.91 Å) and 1 Cl at 3.11 Å [TeO₃ trigonal pyramid]", "Te2": "3 O (1 at 1.87, 1 at 1.89 and 1 at 1.91 Å) [TeO₃ trigonal pyramid]", "Cl": "1 Cu at 2.74 Å and 1 Te at 3.11 Å (Cu–Cl–Te 106°)", "O1, O2, O5 and O6": "1 Te at 1.89 to 1.91 Å, 1 Cu at 1.91 to 1.99 Å (Te–O–Cu 114 to 127°) and 1 Dy at 2.31 to 2.52 Å", "O3 and O4": "1 Te at 1.87 to 1.89 Å and 2 Dy at 2.31 to 2.38 Å"}, "shortest_distances_of_other_pairs_Å": {"Dy–Cu": 3.36, "Dy–Dy": 3.76}, "lowest_mixture_of_other_formulas": [{"formula": "DyTe2O5Cl", "space_group": "P-1", "share_of_atoms": 0.818, "formation_energy_eV_per_atom": -1.951, "structure_is_by_analogy": true}, {"formula": "CuO", "space_group": "C2/c", "share_of_atoms": 0.182, "formation_energy_eV_per_atom": -0.771, "structure_is_from": "the Materials Project"}], "energy_above_that_mixture_meV_per_atom": -3}, "measured": ["Measured at an unlisted temperature: a = 5.392 Å, b = 14.932 Å, c = 9.110 Å and β = 98.68° (Shen and Mao, Inorganic Chemistry, 2005; COD 4309281). The relaxed volume is the same. In the measured cell, the relaxed fractional coordinates put every atom within 0.10 Å of its measured place.", "Measured: volume 16.48 Å³/atom (293 K, diffraction)."], "structure": {"cell": {"a": 5.386, "b": 14.906, "c": 9.142, "beta": 98.95}, "sites": [["Dy", "4e", 0.2455, 0.0873, 0.4744], ["Cu", "4e", 0.231, 0.225, 0.177], ["Te", "4e", 0.2491, 0.6515, 0.7783], ["Te", "4e", 0.2724, 0.5896, 0.2948], ["Cl", "4e", 0.2245, 0.1049, 0.9502], ["O", "4e", 0.002, 0.1751, 0.6041], ["O", "4e", 0.0253, 0.6775, 0.2223], ["O", "4e", 0.1296, 0.5178, 0.1362], ["O", "4e", 0.3753, 0.5444, 0.8718], ["O", "4e", 0.4688, 0.1405, 0.2952], ["O", "4e", 0.4877, 0.2125, 0.597]], "relaxed_in": "r²SCAN", "before_relaxation": {"source": "a measured one from the Crystallography Open Database", "space_group": "P2_1/c", "cell": {"a": 5.392, "b": 14.932, "c": 9.11, "beta": 98.68}, "sites": [["Dy", "4e", 0.2448, 0.087, 0.472], ["Cu", "4e", 0.2273, 0.2223, 0.168], ["Te", "4e", 0.2505, 0.6537, 0.7825], ["Te", "4e", 0.275, 0.5873, 0.2968], ["Cl", "4e", 0.226, 0.1093, 0.946], ["O", "4e", 0.0002, 0.176, 0.5996], ["O", "4e", 0.0306, 0.6754, 0.2301], ["O", "4e", 0.1312, 0.5161, 0.1376], ["O", "4e", 0.3736, 0.5455, 0.8701], ["O", "4e", 0.4668, 0.1393, 0.2907], ["O", "4e", 0.4867, 0.213, 0.5934]]}}, "notes_on_the_results": {"notes": ["Through its 8 O, Dy shares edges with 2 Dy, 2 Cu and 2 Te, and corners with 4 Te. Through its 1 Cl and 4 O, Cu shares edges with 2 Dy, and corners with 5 Te. Through its 1 Cl and 3 O, Te1 shares an edge with 1 Dy, and corners with 2 Dy and 3 Cu. Through its 3 O, Te2 shares an edge with 1 Dy, and corners with 2 Dy and 2 Cu.", "The formation energy is relative to hcp Dy (taken without spin, though weak 5d moments would lower that metal by about 20 meV per atom in r²SCAN with 4f frozen), fcc Cu, trigonal Te, Cl₂ molecules and O₂ molecules.", "The relaxed crystal is itself among the listed phases, one from the Materials Project, and the Materials Project or the COD lists a sample in its space group.", "Holding 4f in the core leaves false steps in formation energy from one lanthanide to the next. In our tests against measurement, and relative to La₂O₃, the sesquioxides in plain r²SCAN are bound too weakly by 0.4 eV for each Pr, 0.25 for Nd and 0.1 for Sm, and too strongly by up to 0.1 for Tb to Er and 0.2 for Tm. Gd's and Lu's, with 4f in the valence, are 0.15 and 0.2 too weak on that scale. The steps are smaller in alloys. The energy above the hull mostly cancels these steps. r²SCAN binds monovalent Cu in oxides too weakly against divalent Cu and the metal, by about 0.1 eV for each Cu atom in our test against measurement. So it makes Cu₂O unstable against CuO and Cu, though the real one is stable. r²SCAN binds monovalent Cu in halides too weakly against divalent Cu and the metal, by 0.3 to 0.5 eV for each Cu atom in our tests against measurement. So it makes the real CuCl, CuBr and CuI unstable, and halides with less Cu too stable. A frozen 4f shell overstates the lanthanides' contraction. In our r²SCAN tests against measured cells, insulators' volumes were typically 2% too large with Pr or Nd and 1 to 2% too small with Dy to Tm, against 0.5% too large with Y, La or Lu.", "Without a U, the gap in r²SCAN of a compound with moments on an open d shell can be several times too narrow."]}, "run_times": {"relaxation_and_ground_state": ["The learned potential PET-OMat, first guess at the structure, which DFT may not use (44 atoms): 15 s on 4 vCPUs (AMD EPYC).", "Our DFT code, r²SCAN single point, 20 runs: from 10 s (44 atoms, 20 k-points, light settings) to 1.8 min (88 atoms, 32 k-points, spin-polarised) on 16 vCPUs (AMD EPYC), summing to 13 min.", "Our DFT code, r²SCAN relaxation (44 atoms, 20 k-points, spin-polarised, 7 steps): 49 s on 16 vCPUs (AMD EPYC).", "Our DFT code, r²SCAN single point with band energies, 2 runs (88 atoms, 32 k-points, spin-polarised): 2.5 min (bands at 29 k-points) and 3.8 min (bands at 34 k-points) on 16 vCPUs (AMD EPYC).", "Together these used 5.3 vCPU-hours."]}}